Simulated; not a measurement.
{"formula": "Ag2MgSiTe4", "space_group": "I-42m", "property": "point defect", "of": {"defect": "V on Mg's site"}, "method": {"name": "r²SCAN+rVV10 supercell at one k-point, searched from several starting structures in PBEsol, corrected for its size, and set against HSE06's band edges", "program": "VASP 6.6.1, with our DFT code for the band edges and the permittivity, and pydefect 0.10.1 for the correction", "known_error": "Twenty-nine levels of Ti to Cu, nearly all in tetrahedral semiconductors, were 0.2 eV from measured ones on average, but both in gaps of over 3.5 eV were 0.8 too high; formation energies were 0.5 eV off for Schottky and Frenkel pairs, nearly all in halides, and a like calculation of neutral oxygen vacancies was 0.8 eV off."}, "notes": ["Charges from +3 to −3 were calculated, in a supercell of 48 atoms whose images lie 11.7 Å apart. There, at one mean-value k-point, away from Γ, VASP relaxed 40 defect structures with PBEsol, and then, with r²SCAN+rVV10, the best at each charge that the defect held. A relaxation stops, often at its first step in the second functional, once it is predicted to gain under 4 meV more in the first or 8 meV in the second, and that gain is counted. One that runs out of steps may have up to 50 meV left. The size correction (after Kumagai and Oba) uses a static permittivity of 9.8 to 9.9 by axis.", "The remaining notes are on the crystal's structure and ground state.", "r²SCAN+rVV10 puts Cu's and Ag's filled d levels too high, so such a compound's gap is typically 0.6 to 1.1 eV too narrow, and can close.", "With spin–orbit coupling a gap in r²SCAN+rVV10 is usually too narrow, so it needn't be nearer the real one than the gap without."], "caution": "Some of these results are doubtful; see the notes after them.", "structure": {"cell": {"a": 6.27, "c": 12.535}, "sites": [["Ag", "4d", 0, 0.5, 0.25], ["Mg", "2a", 0, 0, 0], ["Si", "2b", 0, 0, 0.5], ["Te", "8i", 0.2297, 0.2297, 0.3799]], "relaxed_in": "r²SCAN+rVV10", "starting_structure": "a calculated one, made by putting other elements into a structure from the Materials Project or the Crystallography Open Database and relaxing it with the learned potential PET-OMat"}, "values": {"host_band_gap_eV": 1.42, "stable_charges": [1, 0], "further_charges_may_be_stable": true, "transition_levels": [{"charges": "+1/0", "above_valence_band_eV": 0.41, "below_conduction_band_eV": 1.01}], "formation_energy_with_fermi_level_at_valence_band_top_eV": {"+1": 0.72, "0": 1.13, "-1": 2.57, "-2": 4.45}, "formation_energy_with_fermi_level_in_mid_gap_eV": 1.13, "growth_for_these_energies": {"favours_the_defect": "most", "chemical_potentials_from_elements_at_0_K_eV": {"V": -1.46, "Mg": -1.97}, "in_equilibrium_with": ["the phases into which the crystal would decompose, in its place", "solid MgTe₂ from the Materials Project", "solid VTe₂ (structure by analogy)"]}, "unpaired_electrons": {"+1": 2, "0": 3}, "capture_of_a_carrier": {"charge_before": 1, "captures": "electron", "zero_phonon_line_eV": 1.01, "relaxation_energy_eV": 0.24, "mean_phonon_energy_meV": 19, "huang_rhys_factor": 12.1, "classical_barrier_to_nonradiative_capture_eV": 0.64, "emission_peak_if_radiative_eV": 0.78, "emission_width_at_300_K_eV": 0.27}}, "ground_state": {"method": "r²SCAN+rVV10", "program": "our DFT code", "energy_above_hull_meV_per_atom": 30, "magnetic_order": "none"}, "notes_on_the_results": {"notes": ["Aligned by the mean electrostatic potential, HSE06's valence-band top lies 0.31 eV below r²SCAN+rVV10's, and its conduction-band bottom 0.14 eV above r²SCAN+rVV10's, whose gap is 0.97 eV with the supercell's settings. These values leave out spin–orbit coupling, which narrows the ground state's gap by 0.18 eV. Unless it is said below, a deep level stays put while those edges move, so its depth changes by that edge's shift.", "No negative state was found to be stable in the gap (though the crossing (0/−1) lies only 0.02 eV inside the conduction band).", "At a charge of +1, with two unpaired electrons and 82% of the atoms' spin on one V, it has 4 Te at 2.71 Å, where Mg had 4 Te at 2.83 Å. At a charge of 0, with three unpaired electrons and 92% of the atoms' spin on one V, it has 4 Te at 2.73 to 2.80 Å, where Mg had 4 Te at 2.83 Å.", "These energies put the crystal 30 meV per atom above its competing phases of other formulas, which is within the functional's error, so it is taken as level with them, which narrows the chemical potentials' range or fixes them.", "At a charge of +1 the defect can capture an electron from the conduction-band bottom, which frees 1.01 eV. The atoms then move, by 5.1 amu^½ Å in mass-weighted distance, and give 0.24 eV to phonons, so the emission peaks at 0.78 eV. Of that relaxation, 0.03 eV is the correction for the cell's size, mostly for the ions' polarisation beyond it. The motion and its forces are only those within the cell. By the forces that set off that motion, the phonons' mean energy is 19 meV, and so the Huang–Rhys factor is 12. That makes the band 0.16 eV wide at half its height in the cold, and 0.27 eV at 300 K. The two states' parabolas cross 0.64 eV up, which is the classical barrier to capture without light. Any error in HSE06's gap passes into these energies. Stiff modes rule the phonons' mean energy, so the Huang–Rhys factor is a lower bound. This isn't the light of a transition within V's own d or f shells, which wasn't calculated. In our tests in GaN, this method's emission peaks were 0.15 to 0.9 eV too low.", "Where V has a partly filled d or f shell, its levels are less sure, since r²SCAN misplaces such a shell. At a charge of +3 a state with two unpaired electrons lay lowest in PBEsol, but had some of its charge in a band. So the one that was kept, with no unpaired electrons, may be an excited state, and that charge more stable than it seems.", "These numbers aren't settled, and are only for information. With the Fermi level at the valence-band top, the formation energy came out at 0.72 eV at a charge of +2.", "With the Fermi level at the valence-band top, the formation energy is 1.91 eV at a charge of +3. By these runs that charge is never stable, and in a larger cell the defect may not keep it.", "At a charge of −2, where it isn't stable, the last carriers may be the band's own, which only so small a cell holds near the defect. Only the nearest neighbours are listed, so longer bonds may be left out."]}, "run_times": {"this_property": ["Our DFT code, r²SCAN single point, 2 runs (8 atoms): 10 s (36 k-points) and 12 s (147 k-points) on 4 vCPUs (AMD EPYC).", "Our DFT code, r²SCAN single point with band energies, 2 runs (8 atoms, 36 k-points): 12 s (bands at 17 k-points) and 16 s (bands at 39 k-points) on 4 vCPUs (AMD EPYC).", "Our DFT code, HSE06 single point with band energies (8 atoms, 75 k-points, bands at 3 k-points): 78 s on 16 vCPUs (AMD EPYC).", "Our DFT code, r²SCAN single point with band energies (8 atoms, 75 k-points, bands at 4 k-points): 12 s on 4 vCPUs (Intel Xeon Platinum 8488C).", "Our DFT code, r²SCAN DFPT Γ-point phonons, permittivity and Born charges with their ground state (8 atoms, 5×5×5 k-mesh, 7×7×7 k-mesh for the density and further k-points of its own for the field's response): 4.6 min on 4 vCPUs (Intel Xeon 6975P-C).", "pydefect, finite-size charge corrections, 44 runs: 2 to 3 s each on 4 vCPUs (AMD EPYC), summing to 1.8 min.", "Its runs, timed or not, include those on the perfect crystal, and any on an element, but not those behind its hull of competing phases."]}}